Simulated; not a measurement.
{"formula": "Ca2YbRuO6", "space_group": "P2_1/c", "property": "electric field gradients and quadrupole couplings", "method": {"name": "r²SCAN", "program": "dft", "known_error": "In our tests on 74 crystals, none a known magnet or with a U, 83 quadrupole couplings lay typically 10% from the measured ones, but small ones can be far off, and in four salts with nearly degenerate d orbitals Fe's Mössbauer splittings were mostly 1.6 to 3 times too large."}, "notes": ["The gradients are for atoms at rest. Vzz is the tensor's principal value of largest size. A coupling is the size of eQVzz/h, for the isotope's tabulated quadrupole moment Q (Stone, IAEA, INDC(NDS)-0833, 2021). A site's number counts its element's sites in the structure's order.", "Spin–orbit coupling is left out, which can move the gradients at and beside Yb. In our tests it moved some heavy elements' by next to nothing, and Bi's in Bi₂Se₃ by over half.", "The gradients are those of the magnetic state, whose order, uneven filling of the orbitals or slight distortion can give a site a gradient or an asymmetry that the structure's symmetry forbids. Where it makes a site's atoms differ, the largest is given. An NQR line leaves out the hyperfine field of that order, which would split it.", "The remaining notes are on the crystal's structure and ground state.", "r²SCAN binds trivalent Yb too weakly, by about 0.6 eV for each Yb atom beyond its usual error, and divalent YbCl₂ by 0.4, in our tests against measurement. It also puts Yb's filled 4f levels too high, which narrows the gap of a compound of divalent Yb or closes it.", "Beside the open 4f shell of trivalent Ce, Eu or Yb, the gap in r²SCAN usually opens at the 4f levels, and was 4 to 8 times too narrow in our tests on five oxides.", "With spin–orbit coupling a gap in r²SCAN is usually too narrow, so it needn't be nearer the real one than the gap without.", "The magnetic orders were compared without spin–orbit coupling, which is strong on Ru, and can change which is lowest.", "r²SCAN can choose the wrong magnetic order, or give one to a crystal that really has none."], "caution": "Some of these results are doubtful; see the notes after them.", "values": {"sites": {"Ca": {"Vzz_1e21_V_per_m2": -2.42, "asymmetry": 0.45, "isotope": "43Ca", "quadrupole_coupling_size_MHz": 2.38, "highest_NQR_line_MHz": 0.5}, "Yb": {"Vzz_1e21_V_per_m2": null}, "Ru": {"Vzz_1e21_V_per_m2": -1.23, "asymmetry": 0.57, "isotope": "101Ru", "quadrupole_coupling_size_MHz": 13.7, "highest_NQR_line_MHz": 3.88}, "O1": {"Vzz_1e21_V_per_m2": 6.42, "asymmetry": 0.12, "Vzz_axis": "towards a neighbouring Ru", "isotope": "17O", "quadrupole_coupling_size_MHz": 3.97, "highest_NQR_line_MHz": 1.19}, "O2": {"Vzz_1e21_V_per_m2": 5.56, "asymmetry": 0.42, "Vzz_axis": "towards a neighbouring Ru", "isotope": "17O", "quadrupole_coupling_size_MHz": 3.44, "highest_NQR_line_MHz": 1.0}, "O3": {"Vzz_1e21_V_per_m2": 5.86, "asymmetry": 0.26, "Vzz_axis": "towards a neighbouring Ru", "isotope": "17O", "quadrupole_coupling_size_MHz": 3.63, "highest_NQR_line_MHz": 1.07}}}, "structure": {"cell": {"a": 5.507, "b": 5.728, "c": 9.623, "beta": 124.75}, "sites": [["Ca", "4e", 0.264, 0.0568, 0.7486], ["Yb", "2a", 0, 0, 0], ["Ru", "2d", 0.5, 0, 0.5], ["O", "4e", 0.1602, 0.0397, 0.2658], ["O", "4e", 0.2653, 0.6872, 0.052], ["O", "4e", 0.3762, 0.2165, 0.0582]], "relaxed_in": "r²SCAN", "starting_structure": "a calculated one from the Open Quantum Materials Database"}, "ground_state": {"method": "r²SCAN", "program": "dft", "energy_above_hull_meV_per_atom": 0, "magnetic_order": "antiferromagnetic"}, "notes_on_the_results": {"notes": ["In 10²¹ V/m², Vzz comes out as +4.38 (asymmetry 0.82) at Yb. That isn't given as a value, since the f shell may be partly filled, and this calculation can't be relied on for which of its orbitals are filled.", "By Löwdin's projections, O1's p orbital along the axis of Vzz holds 1.55 electrons, and the two across it 1.71 each on average; O2's p orbital along the axis of Vzz holds 1.57 electrons, and the two across it 1.70 each on average; O3's p orbital along the axis of Vzz holds 1.56 electrons, and the two across it 1.70 each on average. These counts move charge from anions to cations, so they compare only between sites with like neighbours, and to about 0.03 electron. In our tests an imbalance of under 0.2 electron followed the gradient poorly.", "Where the asymmetry is near 1, Vzz's sign and axis say little."]}, "run_times": {"this_property": ["r²SCAN single point with electric field gradients (20 atoms, 150 k-points, spin-polarised): 2.3 min on 16 vCPUs (AMD EPYC).", "r²SCAN single point (20 atoms, 150 k-points, spin-polarised): 3.2 min on 16 vCPUs (AMD EPYC).", "Together these used 89 vCPU-minutes."]}}